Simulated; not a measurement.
{"formula": "CaCuTeF", "space_group": "P4/nmm", "property": "lattice thermal conductivity", "of": {"temperature_K": 300}, "method": {"name": "the phonons' Boltzmann equation with three-phonon, four-phonon and isotope scattering, and wave-like tunnelling between branches, on forces from r²SCAN", "program": "The DFT code, phono3py 4.13 and FourPhonon 1.3, with our own scripts for the force constants", "known_error": "In our tests near 300 K, some in PBEsol, crystals that were too anharmonic for this method or had imaginary modes came out at 0.3 to 4 times the measured value."}, "notes": ["The crystal is taken as perfectly ordered, and any mixing of its elements on one kind of site, as in a solid solution, would usually lower the conductivity, and greatly if their masses differ widely.", "Wavevectors q are in the reciprocal axes of the conventional cell.", "The values leave out spin–orbit coupling.", "The remaining notes are on the crystal's structure and ground state.", "r²SCAN puts Cu's and Ag's filled d levels too high, so such a compound's gap is typically 0.6 to 1.1 eV too narrow, and can close.", "With spin–orbit coupling a gap in r²SCAN is usually too narrow, so it needn't be nearer the real one than the gap without."], "caution": "Some of these results are doubtful; see the notes after them.", "structure": {"origin_choice": 2, "cell": {"a": 4.064, "c": 9.116}, "sites": [["Ca", "2c", 0.25, 0.25, 0.364], ["Cu", "2a", 0.75, 0.25, 0], ["Te", "2c", 0.25, 0.25, 0.8142], ["F", "2b", 0.75, 0.25, 0.5]], "relaxed_in": "r²SCAN", "starting_structure": "a calculated one from the Alexandria database"}, "values": {"conductivity_W_per_m_K": null}, "ground_state": {"method": "r²SCAN", "program": "dft", "energy_above_hull_meV_per_atom": 49, "magnetic_order": "none"}, "notes_on_the_results": {"notes": ["The conductivity isn't settled, since at 300 K the calculated widths of its phonons are on average 22.7% of their frequencies, counting none as over 100%, and we trust this perturbation theory only up to 8%. Without four-phonon scattering, whose calculated rates are unsure once they are so high, the mean width would be 11.2%. The fitted force constants give no imaginary phonon.", "The solution itself came to 0.60 W/(m K), as a mean over directions. That and the figures below may be far off, and count as no values. In our tests, crystals that were too anharmonic mostly came out at 0.4 to 0.9 times their measured conductivities, but CuI at 4 times. The force constants were fitted to the forces in 90 randomly displaced supercells, with Born charges found by perturbation theory with r²SCAN.", "By direction, the solution came to 0.73 W/(m K) in the plane of a and b, and 0.33 along c.", "The heat capacity is 2.08 MJ/(m³ K). In displacements as large as classical thermal motion's, the cubic forces are 25% of the harmonic ones. The strongest bonds set that figure, which says little of a loosely held atom. Over all the modes, most of which carry little heat, the phonons' widths are on average 22.7% of their frequencies, and would be 11.2% without four-phonon scattering. Four-phonon collisions make 26% of the scattering of those that carry the heat.", "Half of the heat is carried by phonons below 208 cm⁻¹, and nine tenths below 316, in a spectrum that reaches 397. Half is carried by free paths of over 0.87 nm, in modes that hold 7.7% of the heat capacity. Half is carried by phonons that are faster than 1.7 km/s, and half by those that live longer than 0.47 ps. These medians follow whichever modes still carry the heat, so more scattering can raise them. Those figures are of the mean over directions. In the worst one, half of the heat is carried by modes that hold 0.51% of the heat capacity, and the carriers' velocities have a median component that way of 1.4 km/s, and their lifetimes a median of 0.49 ps. In the best, those are 5.4%, 1.3 km/s and 0.47 ps.", "By frequency, in steps of 50 cm⁻¹ from zero, the shares of the heat are 8, 5, 23, 10, 26, 11 and 14%, with 2% above 350. By branch, counted from the lowest at each wavevector, the first 6 carry 2, 3, 3, 2, 2 and 1%, and the other 18 together 88%.", "These are the 8 modes with the largest shares of the heat on this mesh of 1,183 wavevectors, each with its number of equivalent wavevectors, its frequency, speed and lifetime, and their joint share: branch 24 at q = (1/13, 0, 1/7), ×8, 334 cm⁻¹, 12 km/s, 0.47 ps, 3.0%; branch 24 at q = (2/13, 1/13, 3/7), ×16, 314 cm⁻¹, 5.7 km/s, 0.61 ps, 1.9%; branch 24 at q = (1/13, 1/13, 1/7), ×8, 316 cm⁻¹, 7.7 km/s, 0.62 ps, 1.8%; branch 24 at q = (1/13, 0, 2/7), ×8, 361 cm⁻¹, 8.6 km/s, 0.43 ps, 1.4%; branch 24 at q = (1/13, 1/13, 2/7), ×8, 340 cm⁻¹, 8.1 km/s, 0.40 ps, 1.2%; branch 3 at q = (1/13, 0, 0), ×4, 29 cm⁻¹, 4.2 km/s, 1.3 ps, 1.1%; branch 24 at q = (2/13, 0, 3/7), ×8, 324 cm⁻¹, 6.5 km/s, 0.54 ps, 1.1%; branch 24 at q = (2/13, 1/13, 2/7), ×16, 309 cm⁻¹, 4.5 km/s, 0.54 ps, 1.1%. The modes nearest Γ also stand for the longer waves that the mesh misses, so their shares, and those of the lowest frequencies, depend on the mesh. The four-phonon rates are sampled at random, so the lifetime and share of a mode that is scattered mostly that way can be far off.", "It would be 64% higher without four-phonon scattering, the same with one isotope of each element, and 1% lower by relaxation times, which treat every collision as resisting the flow. The rise without four-phonon scattering is more than those collisions' share suggests, partly since it rests on modes with little other scattering, which are sampled coarsely. Tunnelling between modes gives 40% of it, or 0.24 W/(m K), which is left out of the shares of the heat above. In grains of 100 nm, whose walls scatter every phonon, it is 0.59 W/(m K), or 98% as much. That includes 0.24 W/(m K) of tunnelling, which was calculated again with the walls' scattering added to the modes' widths. Of the heat in those grains, tunnelling aside, half is carried below 208 cm⁻¹ and nine tenths below 316, and the lowest three branches carry 8%. With tunnelling, the conductivity within such a grain is 0.72 W/(m K) along a, 0.72 along b and 0.33 along c. Tunnelling isn't calculated again for the mean values without four-phonon scattering and with one isotope of each element, but is held at 0.24 W/(m K).", "By the fitted force constants, the lowest optical mode at Γ is 34 cm⁻¹, moving the atoms mostly perpendicular to c, with 55% of its kinetic energy on Cu and 43% on Te; and the lowest mode of the waves that double the cell, at Z, is 18 cm⁻¹, moving the atoms mostly perpendicular to c, with 42% of its kinetic energy on Te, 38% on Cu and 15% on Ca. Under 40 cm⁻¹ the fit can be off by tens of cm⁻¹, and can hide a weak instability. A mode can be low because its atoms are heavy, so these shares needn't show which atom is held most loosely.", "At 300 K its phonons are strongly damped. Heat then also shifts their frequencies, which is left out, and can change the value by a third or more.", "In its harmonic spectrum, by frozen waves, a mode at Γ or on the zone's boundary is too soft, beside the calculation's noise, to be sure of its frequency or that it's real."]}, "run_times": {"this_property": ["Drawing of randomly displaced supercells: 1 s on 4 vCPUs (AMD EPYC).", "r²SCAN single point, 92 runs: from 8 s (24 atoms, 6 k-points) to 36 s (40 atoms, 2×2×2 k-mesh) on 4 vCPUs (AMD EPYC), summing to 33 min.", "r²SCAN single point, 2 runs (40 atoms, 10 k-points): 12 s each on 16 vCPUs (AMD EPYC).", "r²SCAN DFPT permittivity and Born charges with their ground state (8 atoms, 100 k-points, 324-point k-mesh for the density and further k-points of its own for the field's response): 35 s on 4 vCPUs (AMD EPYC).", "phono3py and FourPhonon, phonon Boltzmann transport with three-phonon scattering and randomly sampled four-phonon processes, after a fit of force constants to given forces (8 atoms, 1,183 three-phonon q-points): 2.3 min on 16 vCPUs (AMD EPYC).", "Together these used 2.9 vCPU-hours."]}}